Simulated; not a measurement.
{"step": "Ir(MeCp)(chd)* + O* → Ir(MeCp)* + cyclo[CH(O)CHCH2CH2CHCH]*", "covered_by": "O*, 8 in the cell, or 5.0 a nm²", "abbreviations": {"MeCp": "methylcyclopentadienyl, C6H7", "chd": "1,3-cyclohexadiene, C6H8"}, "face": "Ir(111)", "about": "Part of a network of reactions for the thermal atomic layer deposition of Ir on itself. The slab was cut from the crystal at rev-vdW-DF2's lattice (a = 3.859 Å), and is 11.1 Å thick, with its lowest 67% of atoms held. In rev-vdW-DF2's tests of this slab with Cl, CO and an adatom, a finer k-mesh than the energies' moved an energy of adsorption by up to 0.02 eV (1.0%), a wider cell (where the site was the same) by 0.05 eV (2.3%), and more held layers by 0.06 eV (2.9%), where the percentages are of those energies' mean size.", "method": "Plane-wave PAW DFT in our DFT code. rev-vdW-DF2 made the structures and vibrations, from starts that learned potentials proposed, and r²SCAN+rVV10, optB88-vdW and RPBE are single points on those structures. optB88-vdW is close kin to rev-vdW-DF2, so their agreement shows little. RPBE has no dispersion, so it binds large fragments too weakly, to the slab and to each other. A star marks what is adsorbed. Energies are electronic, with no zero-point energy unless they say so. PET-MAD ran with D3 dispersion. The slab is Ir150, with its lowest 100 atoms held, in a cell of 1.61 nm² by 32.5 Å, with a dipole correction. Its k-mesh is 2×2 shifted for structures and 3×3 shifted for energies, which are extrapolated from a Gaussian smearing of 0.2 eV. Each energy had a search for lower electronic states. rev-vdW-DF2's also tested for a magnet, and the other methods have spin only where it found one. In a bond or a structure the slab's atoms are marked (s) and the layer's (l), and z is from the slab's highest atom under the layer alone. Atoms count as bonded within 1.22 times the sum of their covalent radii plus 0.1 Å, and hollows of different stacking aren't told apart. Wavenumbers are with the slab held still, so by the reduced mass the stretch of a bond to one of its atoms is too low, by up to about half where that atom is much the lighter. The layer is held still too, so the stretch of a heavy atom's bond to one of its light atoms can be several times too low. The layer's copies are spectators, and whatever the equation names is added to them. Every structure has that same count, which stay whole on the slab but are arranged anew, and its energy is taken against the layer alone, as its own search arranged it, which needn't be the lowest way. What is added can squeeze the spectators into the rest of a small cell, which can cost more than on a wide face at this coverage. Only a metal atom that is added, bare or in a complex, may bond to spectators, and not if one of its ligands is their like. Any other bond to one counts as another species, and so as another step. Whether such a layer would form, or last at a process's temperature, isn't tested here. Each reactant and product is at its lowest found, in a cell of its own with the whole layer. But Ir(MeCp)(chd)* was sought by landing the free molecule, so a lower form may lie behind a barrier. A path may pass through such a form, and the values still count from the given one.", "the_layer_alone_in_rev-vdW-DF2": {"copies_by_their_bonds": {"O to 3 Ir": 8}}, "search": "The learned potential PET-MAD began 64 scans, and refined the lowest. DFT tried 4 of its lowest paths, and a lower one may exist. Moves between sites, of the spectators too, are taken to be faster than the step.", "known_errors": ["Against 15 barriers of small molecules on Ru, Rh, Ir and NiAl, derived from measurements (three are those of functionals that match molecular beams, one of them RPBE), the mean absolute error was 0.41 eV (46% of the mean size) in rev-vdW-DF2, 0.50 (55%) in r²SCAN+rVV10, 0.35 (39%) in optB88-vdW and 0.16 (18%) in RPBE. On average rev-vdW-DF2 put the 7 from the gas 0.56 eV (77%) too low, the 5 splittings on the surface 0.29 eV (31%) too low and the 3 recombinations 0.28 eV (22%) too high. In rev-vdW-DF2, 29 differences between them of over 0.2 eV (0.87 on average) were 58% off, and 86% had the right sign. So rev-vdW-DF2 missed our pass mark (0.2 eV and 25%, with differences under 50% off and 85% right in sign). RPBE met it. Trends between faces are barely tested. No measured case had a halogen, a precursor or a large ligand, or was on Mo or a silicide.", "In all 26 whole reactions that were checked against tabulated enthalpies (of metal halides, carbonyls and RuO₄), all four methods put the way from the gaseous precursor to the film too far uphill, by a mean 1.6 to 1.9 eV a molecule (47% to 57% of the mean size). Their spread doesn't show this error, and how it's shared among the steps is unknown.", "That check is of clean faces. Among spectators only two values were checked, water's binding among O on Ru and CO's barrier to burning among O on Rh (with 0.44 of a layer, against the measured 0.5), and the mean absolute error was 0.18 eV (20% of the mean size) in rev-vdW-DF2, 0.33 (37%) in r²SCAN+rVV10, 0.18 (21%) in optB88-vdW and 0.27 (30%) in RPBE. These are too few for a pass.", "A lower arrangement may exist. A fragment that is no step's reactant has seldom had such a start.", "Of 161 random states and tops on covered faces, a search twice as long from another seed found one lower by over 0.1 eV for 29 (18%), by 1.12 eV at most, and only a higher one for 25. It found one for 1 of the 2 that had none.", "In 14 random cases with no spin in the narrower cells, VASP's r²SCAN+rVV10 gave the saddles' heights over their two ends within 0.008 eV of this program's on average (1.0% of their mean size), and 0.04 eV at worst."], "outcome": "On the lowest proposed path DFT couldn't converge this step's saddle, so the barrier is only an estimate, which may be too high or too low. The top is no stationary point: DFT relaxed it with its reacting coordinates held where PET-MAD's path was highest, and with springs on any other bond within the adsorbate that was about to part. ", "in_rev-vdW-DF2": {"apart": {"Ir(MeCp)(chd)*": "C to 1 Ir", "O*": "O to 3 Ir", "Ir(MeCp)*": "Ir to 3 Ir"}, "at_the_top": {"bonds_to_the_slab_Å": {"O29–Ir(s)": [2.04, 2.05, 2.1]}, "own_bonds_Å": {"Ir1–C6": 2.26, "C2–C6": 1.49, "Ir1–C7": 2.25, "C6–C7": 1.44, "Ir1–C9": 2.2, "C7–C9": 1.43, "Ir1–C11": 2.2, "C9–C11": 1.44, "Ir1–C13": 2.2, "C6–C13": 1.44, "C11–C13": 1.44, "Ir1–C15": 2.25, "Ir1–C17": 2.17, "C15–C17": 1.44, "Ir1–C19": 2.16, "C17–C19": 1.44, "C19–C21": 1.52, "C21–C24": 1.54, "Ir1–C27": 2.19, "C15–C27": 1.44, "C24–C27": 1.52}, "bader_charge_e": -0.32, "bader_charges_e": {"Ir1": 0.54, "C2": 0.05, "C6": -0.05, "C7": -0.08, "C9": -0.09, "C11": -0.1, "C13": -0.11, "C15": -0.09, "C17": -0.09, "C19": -0.09, "C21": 0.06, "C24": 0.06, "C27": -0.09, "O29": -0.78}, "work_function_eV": {"the_layer_alone": 6.11, "with_it": 4.79}, "wavenumbers_cm-1": "8 15 25 30 37 67 75 95 113 157 161 177 230 295 327 330 349 355 365 369 386 411 492 537 551 564 576 581 614 781 800 806 810 816 826 838 851 871 881 885 907 915 964 980 987 999 1009 1012 1022 1034 1066 1093 1124 1159 1213 1216 1218 1229 1296 1301 1324 1338 1368 1371 1373 1379 1404 1430 1432 1439 1442 1456 2892 2906 2936 2964 2983 2994 3026 3028 3039 3085 3104 3130 3135 3153 3166", "to_the_nearest_spectators_Å": ["O29–O(l) 2.83", "H10–O(l) 3.00", "H8–O(l) 3.40"]}}, "notes": ["Some of the clean face's values are from a cell of another width.", "The clean face's top is no saddle."], "run_times": ["a search for a fragment's layers with the learned potential PET-MAD (179 atoms): 2,130 s on 16 vCPUs (AMD EPYC).", "anneals by molecular dynamics, and relaxations with a learned potential, and not DFT (158 atoms): 141 s on one shared H100.", "relaxations with a learned potential, and not DFT (158 atoms): 1 s on one shared H100.", "rev-vdW-DF2 relaxation of a slab in our DFT code, 4 runs (158 atoms): 162 to 243 s each on 16 vCPUs (AMD EPYC).", "a run of our DFT code that needed more memory, 3 runs (158 to 187 atoms): 204 to 360 s each on 16 vCPUs (AMD EPYC).", "rev-vdW-DF2 single point on a slab in our DFT code, with a search for lower electronic states, 2 runs (158 atoms): 683 to 793 s each on 32 vCPUs (AMD EPYC).", "a search for a fragment's poses with the learned potential PET-MAD (178 atoms): 1,003 s on 16 vCPUs (AMD EPYC).", "a search for a step's saddles with the learned potential PET-MAD, 2 runs (179 to 187 atoms): 9,565 to 12,363 s each on 16 vCPUs (AMD EPYC, Intel Xeon).", "a search for a fragment's poses among spectators with the learned potential PET-MAD (186 atoms): 926 s on 16 vCPUs (Intel Xeon).", "rev-vdW-DF2 search for a saddle and its ends in our DFT code, with the learned potential PET-MAD choosing the steps (187 atoms): 37,875 s on 16 vCPUs (Intel Xeon).", "r²SCAN+rVV10 single point on a slab in our DFT code, with a search for lower electronic states, 2 runs (158 to 187 atoms): 733 to 1,140 s each on 16 vCPUs (AMD EPYC, Intel Xeon).", "optB88-vdW single point on a slab in our DFT code, with a search for lower electronic states, 2 runs (158 to 187 atoms): 217 to 496 s each on 16 vCPUs (AMD EPYC, Intel Xeon).", "RPBE single point on a slab in our DFT code, with a search for lower electronic states, 2 runs (158 to 187 atoms): 166 to 836 s each on 16 vCPUs (AMD EPYC, Intel Xeon).", "rev-vdW-DF2 single point on a slab in our DFT code, with a search for lower electronic states (158 atoms): 92 s on 16 vCPUs (AMD EPYC).", "a run of our DFT code that needed more memory (187 atoms): 1,495 s on 32 vCPUs (Intel Xeon).", "rev-vdW-DF2 single point on a slab in our DFT code, with a search for lower electronic states (187 atoms): 3,403 s on 60 vCPUs (Intel Xeon).", "rev-vdW-DF2 force constants of an adsorbate by finite differences in our DFT code, 5 runs (187 atoms): 2,535 to 5,518 s each on 16 vCPUs (AMD EPYC, Intel Xeon)."]}